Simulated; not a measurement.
{"formula": "Ni2Au2In", "space_group": "Imma", "property": "electric field gradients and quadrupole couplings", "method": {"name": "r²SCAN", "program": "our DFT code", "known_error": "These runs use's own PAW data, which differ from the ground state's."}, "notes": ["The gradients are for atoms at rest. Vzz is the tensor's principal value of largest size. A coupling is the size of eQVzz/h, for the isotope's tabulated quadrupole moment Q (Stone, IAEA, INDC(NDS)-0833, 2021). A site's number counts its element's sites in the structure's order.", "Spin–orbit coupling is left out, which can move the gradients at and beside Au and In. In our tests it moved some heavy elements' by next to nothing, and Bi's in Bi₂Se₃ by over half."], "caution": "Some of these results are doubtful; see the notes after them.", "structure": {"cell": {"a": 4.402, "b": 5.656, "c": 12.606}, "sites": [["Ni", "8h", 0, 0.0081, 0.181], ["Au", "4e", 0, 0.25, 0.6469], ["Au", "4e", 0, 0.25, 0.9967], ["In", "4e", 0, 0.25, 0.3642]], "relaxed_in": "r²SCAN", "starting_structure": "a calculated one from the Alexandria database"}, "values": {"sites": {"Ni": {"Vzz_1e21_V_per_m2": -0.78, "asymmetry": 0.06, "isotope": "61Ni", "quadrupole_coupling_size_MHz": 3.06, "highest_NQR_line_MHz": 1.53}, "Au1": {"Vzz_1e21_V_per_m2": 12.1, "asymmetry": 0.96, "Vzz_axis": "along c", "isotope": "197Au", "quadrupole_coupling_size_MHz": 160, "highest_NQR_line_MHz": 91.6}, "Au2": {"Vzz_1e21_V_per_m2": 19.1, "asymmetry": 0.84, "Vzz_axis": "along a", "isotope": "197Au", "quadrupole_coupling_size_MHz": 252, "highest_NQR_line_MHz": 140}, "In": {"Vzz_1e21_V_per_m2": 10.8, "asymmetry": 0.82, "isotope": "115In", "quadrupole_coupling_size_MHz": 202, "highest_NQR_line_MHz": 31.8}}}, "ground_state": {"method": "r²SCAN", "program": "our DFT code", "energy_above_hull_meV_per_atom": 61, "magnetic_order": "none"}, "notes_on_the_results": {"notes": ["By Löwdin's projections in our DFT code, Au1's d orbitals hold 9.69 electrons, and dxy + dx²−y² − (dxz + dyz)/2 − dz² is −0.04, with z along the axis of Vzz; Au2's d orbitals hold 9.69 electrons, and dxy + dx²−y² − (dxz + dyz)/2 − dz² is 0.00, with z along the axis of Vzz. These counts move charge from anions to cations, so they compare only between sites with like neighbours, and to about 0.03 electron. A positive imbalance makes Vzz more positive, but uneven p orbitals, which aren't counted, often outweigh it.", "The gradient at Au1 and Au2 is less sure than the known error says. Those of linear gold(I) were 11 to 38% too small, and those of square-planar gold(III) up to 1.9 mm/s off, most of all where the measured one is near zero.", "The gradient at Ni is less sure than the known error says. In our repeats of gradients over 0.3 × 10²¹ V/m² that passed our other checks, our DFT code's and VASP's sizes differed by over a quarter at 17 of 48 sites of Ni, against 4% of the sites of most other elements.", "At Ni and In, a coarser mesh of k-points may change the gradient by up to a quarter, or by 0.04 × 10²¹ V/m² where it is small.", "Where the asymmetry is near 1, Vzz's sign and axis say little."]}, "run_times": {"this_property": ["Our DFT code, r²SCAN single point with electric field gradients (10 atoms, 2,560 k-points): 73 s on 16 vCPUs (Intel Xeon).", "Our DFT code, r²SCAN single point with electric field gradients on a coarser k-mesh as a check (10 atoms, 1,125 k-points): 3.0 min on 4 vCPUs (Intel Xeon).", "Our DFT code, r²SCAN single point (10 atoms, 576 k-points): 47 s on 4 vCPUs (AMD EPYC).", "Together these used 35 vCPU-minutes."]}}